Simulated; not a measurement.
{"formula": "Na3BiCr2S6", "space_group": "C2/m", "property": "magnetic ground state among collinear orders", "method": {"name": "r²SCAN", "program": "dft", "known_error": "On insulators without a U in our tests, it told rightly whether a magnet has a net moment or is an antiferromagnet in 124 of 135, missed measured ordered moments by 0.4 μB on average, and gave an order to 9 of 22 that really have none. Its competing phases and elements may have used any of our builds. Put on one zero, their energies agreed within 0.13 meV per atom in nine of ten, but about one magnetic run in fifty ended in another state."}, "notes": ["The moments are spins alone, and a site's is that within a sphere whose radius is about 0.4 of its atom's shortest bond.", "A label such as S1 counts that element's sites, in the structure's order.", "The values with spin–orbit coupling rest on a further run, with no atom moved and the spins started along c. All the others leave it out."], "caution": "Some of these results are doubtful; see the notes after them.", "values": {"magnetic_order": "ferromagnetic", "kind_of_order_is_decided_in_this_method": false, "net_moment_μB_per_formula_unit": 6.0, "magnetisation_T": 0.29, "site_moments_μB": {"Cr": 2.83, "S1": -0.05, "S2": -0.05}, "with_spin_orbit": {"sizes_of_spin_moments_μB": {"Cr": 2.83}, "net_spin_moment_μB_per_formula_unit": 5.99}, "without_it_on_the_same_k_points": {"sizes_of_spin_moments_μB": {"Cr": 2.83}, "net_spin_moment_μB_per_formula_unit": 6.0}, "list_of_orders": [{"order": "spins opposed in none of the Cr–Cr pairs at 3.73 Å, none at 3.76 Å and all at 6.91 Å", "energy_meV_per_magnetic_atom": -0.1}, {"order": "parallel spins", "energy_meV_per_magnetic_atom": 0}, {"order": "spins opposed in none of the Cr–Cr pairs at 3.73 Å, all at 3.76 Å and all at 6.91 Å", "energy_meV_per_magnetic_atom": 9.6}, {"order": "spins opposed in none of the Cr–Cr pairs at 3.73 Å, all at 3.76 Å and none at 6.91 Å", "energy_meV_per_magnetic_atom": 9.8}, {"order": "spins opposed in all of the Cr–Cr pairs at 3.73 Å, none at 3.76 Å and none at 6.91 Å", "energy_meV_per_magnetic_atom": 13.1}]}, "structure": {"cell": {"a": 6.476, "b": 11.235, "c": 6.933, "beta": 108.57}, "sites": [["Na", "2a", 0, 0, 0], ["Na", "4g", 0, 0.3408, 0], ["Bi", "2d", 0, 0.5, 0.5], ["Cr", "4h", 0, 0.1675, 0.5], ["S", "4i", 0.2035, 0, 0.7114], ["S", "8j", 0.2443, 0.1844, 0.2894]], "relaxed_in": "r²SCAN", "starting_structure": "a calculated one from the Alexandria database"}, "ground_state": {"method": "r²SCAN", "program": "dft", "energy_above_hull_meV_per_atom": 53}, "notes_on_the_results": {"notes": ["By their coarse meshes of k-points, the list's energies can be several meV off.", "The magnetic order is undecided, since the lowest states are too close to rank with confidence. One of them has opposed spins and no net moment, and the values are for another.", "No state is clearly lower than this one, of those found from 14 collinear starts. The list's distances and energies, per Cr, are from rougher runs with fewer k-points, on the structure relaxed from parallel spins. With the full k-points, and relaxed only where that promised a gain, the best other state lies 0.1 meV per Cr lower. That is so slight that parallel spins are shown by convention. The gap depends on the order: in r²SCAN and on the same k-points, another state, with opposed spins and no net moment, has a gap that is 0.26 eV wider. The list leaves out further states, from +10.0 up.", "Without a U, the gap in r²SCAN of a compound with moments on an open d shell can be several times too narrow."]}}